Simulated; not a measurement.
{"formula": "Zr4PtAu3", "space_group": "Cm", "property": "magnetic moments under pressure", "method": {"name": "r²SCAN, from cells of slightly less and more volume with the shape and atoms relaxed, at 0 K", "program": "dft", "known_error": "In our tests of r²SCAN on three strongly magnetic metals, the net moment's fall with pressure was within 12% of the measured one in two of them, but three times too small in YFe₂, and in 29 crystals whose d ln m/d ln V was 1 or more, another meta-GGA found no magnetic order in half, and typically differed by a factor of two in the rest."}, "notes": ["The values leave out spin–orbit coupling."], "caution": "Some of these results are doubtful; see the notes after them.", "values": {"log_moment_slope_with_log_volume": null, "hydrostatic_bulk_modulus_GPa": 146}, "structure": {"cell": {"a": 7.093, "b": 8.597, "c": 5.597, "beta": 109.57}, "sites": [["Zr", "2a", 0, 0, 0], ["Zr", "2a", 0.482, 0, 0.9767], ["Zr", "4b", 0.1378, 0.2781, 0.5606], ["Pt", "2a", 0.3352, 0, 0.4645], ["Au", "2a", 0.9038, 0, 0.464], ["Au", "4b", 0.2697, 0.2529, 0.1041]], "relaxed_in": "r²SCAN", "starting_structure": "a calculated one, made by putting other elements into a structure from the Materials Project or the Crystallography Open Database and relaxing it with the learned potential PET-OMat"}, "ground_state": {"method": "r²SCAN", "program": "dft", "energy_above_hull_meV_per_atom": 25, "magnetic_order": "ferromagnetic", "kind_of_order_is_decided_in_this_method": false}, "notes_on_the_results": {"notes": ["With 2% less and more volume (steps of 0.02 in ln V), and the shape and atoms relaxed, in the same magnetic order, the pressure changes by +3.06 and −2.77 GPa, which is a bulk modulus of 146 GPa. Each 1% of volume changes a by 0.54%, b by 0.17% and c by 0.30%, and the angles too.", "The integral of the spin density's size, which is 0.06 μB per atom, changes by +11.77% when squeezed and by −22.23% when stretched. Those make no single slope, as where the spin state changes. The squeezed side alone gives a d ln m/d ln V of −5.89 and the stretched side −11.12, and neither counts as a result.", "A small strain leads to a lower energy, so the structure may be unstable, and these results are for it with its symmetry kept.", "The remaining notes are on the crystal's structure and ground state.", "DFT often gives a metal weak moments that the real one lacks, so this one's may not be real."]}, "run_times": {"this_property": ["r²SCAN relaxation in a fixed cell, 9 runs (8 atoms, 576 k-points, spin-polarised): from 1.8 min (3 steps) to 4.2 min (5 steps) on 16 vCPUs, summing to 24 min."]}}